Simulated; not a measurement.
{"formula": "SrCu2O2", "space_group": "I4_1/amd", "property": "Bader charges", "method": {"name": "r²SCAN, with Bader's analysis of the density", "program": "our DFT code", "known_error": "In our tests on over 100 crystals, our DFT code's and VASP's mean charges of an element differed by 0.01 e in the median, and by about 0.3 e at most, in perchlorates, where our DFT code's match a calculation with all the electrons."}, "notes": ["A Bader charge is not an oxidation state: in a salt it's usually smaller, and in an alloy it also counts how the atoms share the space.", "Our own script averages the atoms' charges, and gives any maximum of the density on a bond between two like atoms of a non-metal or metalloid to those atoms.", "The remaining notes are on the crystal's structure and ground state.", "r²SCAN binds monovalent Cu in oxides too weakly against divalent Cu and the metal, by about 0.1 eV for each Cu atom in our test against measurement. So it makes Cu₂O unstable against CuO and Cu, though the real one is stable.", "r²SCAN puts Cu's and Ag's filled d levels too high, so such a compound's gap is typically 0.8 to 1.5 eV too narrow, and can close."], "values": {"mean_charges_e": {"Sr": 1.57, "Cu": 0.5, "O": -1.29}, "mean_basin_volumes_Å3": {"Sr": 16.8, "Cu": 14.8, "O": 13.3}}, "structure": {"origin_choice": 2, "cell": {"a": 5.458, "c": 9.796}, "sites": [["Sr", "4a", 0, 0.75, 0.125], ["Cu", "8d", 0, 0, 0.5], ["O", "8e", 0, 0.25, 0.1251]], "relaxed_in": "r²SCAN", "starting_structure": "a calculated one from the Materials Project"}, "ground_state": {"method": "r²SCAN", "program": "our DFT code", "energy_above_hull_meV_per_atom": 29, "magnetic_order": "none"}, "run_times": {"this_property": ["Our DFT code, r²SCAN single point with Bader charges (10 atoms, 245 k-points): 9 s on 4 vCPUs (AMD EPYC)."]}}